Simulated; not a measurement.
{"material": "amorphous Zr₅₁Hf₂₉Lu₁₂Ti₈ oxide", "nominal_atomic_percent": {"Hf": 9.86, "Lu": 4.08, "O": 65.99, "Ti": 2.72, "Zr": 17.35}, "how_its_cells_were_made": "The learned potential PET-MAD-S 1.6 cooled 6 melts of about 101 atoms (starting temperature 4000 to 4500 K) at 88 to 260 K/ps, with its pressure corrected to DFT's, to 45% of their starting temperature, and then to 300 K in a few ps. VASP, in r²SCAN+rVV10 without spin, then relaxed each glass's atoms and volume at 0 K. Springs kept the hot anions from pairing. So fast a quench leaves more disorder than a real glass has, and the composition may really crystallise or unmix.", "cells": 6, "density": {"method": "The volume that VASP's r²SCAN+rVV10 gave after the learned potential's quench.", "known_error": "It was 4% from the measured density (root mean square) in 45 oxide glasses and dense films.", "g_per_cm3": 6.98}, "thermal_conductivity": {"method": "Calculated by the harmonic theory of Allen and Feldman, in r²SCAN+rVV10 without spin, by our plane-wave PAW DFT code. That relaxed each cell's atoms again at its volume, to 0.003 eV/Å, and found its force constants by perturbation theory, at 500 eV and Γ. They were interpolated to 4×4×4 wavevectors, with the long-ranged forces of the Born charges. A mode's diffusivity sums its couplings to the others by the heat flux, and we gave that sum's delta function a Gaussian's standard deviation of 1.1 meV, which is four spacings of the lower half of the modes. The modes have Bose–Einstein statistics, and the structure is frozen at every temperature. Anharmonicity, the long free paths of sound waves, any electrons' heat and a film's interfaces are left out.", "known_error": "It usually reads low, and it failed its check on films. For about 55 bulk oxide glasses at room temperature, it gave a median 0.8 of the measured value, and 0.65 to 1.1 for eight in ten. About a quarter of those were measured as diffusivities, which we multiplied by our own heat capacities. For 19 oxide and nitride films the median was 0.8 too, but that range was 0.5 to 1.6, and it predicted the changes between one laboratory's films no better than assuming none. In–Zn and In–Ga–Zn oxides read 0.45 to 0.75, and no oxide of Hf or Zr could be checked. Other temperatures are nearly unchecked, and the cold values can be much lower still, as Si₃N₄'s was at 100 K.", "numerical_tests": "In tests on three to fourteen oxide cells each, other k-points, a higher cutoff or HSE06 moved the value at 300 K by under 2%. Twice the atoms moved Al₂O₃'s by 2%, and SiO₂'s by −1 ± 8%. VASP's force constants, with our own sum, agreed within 3% in two cells.", "at_300_k_w_per_m_k": 0.907, "its_standard_error_over_the_cells": 0.01, "by_cell_at_300_k_w_per_m_k": {"1": 0.904, "2": 0.897, "3": 0.942, "4": 0.946, "5": 0.882, "6": 0.872}, "thermal_diffusivity_at_300_k_mm2_per_s": 0.358, "by_temperature_w_per_m_k": {"100 K": 0.431, "150 K": 0.612, "200 K": 0.745, "250 K": 0.84, "300 K": 0.907, "400 K": 0.99, "500 K": 1.04, "600 K": 1.06}}, "minimum_thermal_conductivity": {"method": "Cahill and Pohl's formula, for comparison, with the speeds of sound from Voigt's averages of VASP's r²SCAN+rVV10 elastic constants. For those a learned potential proposed how the ions follow a strain.", "known_error": "For about 75 oxides and nitrides, the value at 300 K was a median 1.0 times the measured one, and 0.7 to 1.6 for eight in ten. Such cells' Young's moduli average about a fifth under the measured ones, so the speeds are probably a tenth low.", "longitudinal_and_transverse_speeds_km_per_s": [5.35, 2.8], "at_300_k_w_per_m_k": 1.0, "at_high_temperature_w_per_m_k": 1.1}, "thermodynamics": {"method": "Our harmonic sums over the same r²SCAN+rVV10 modes of our DFT code, at constant volume.", "known_error": "They weren't checked against measurements. They leave out anharmonicity, expansion, the glass transition and the configurational entropy.", "heat_capacity_j_per_g_k": {"100 K": 0.145, "150 K": 0.224, "200 K": 0.285, "250 K": 0.33, "300 K": 0.363, "400 K": 0.404, "500 K": 0.427, "600 K": 0.441}, "vibrational_entropy_at_300_k_j_per_k_and_mole_of_atoms": 19.6, "zero_point_energy_mev_per_atom": 67.5}, "vibrations": {"method": "Our sums over the same harmonic r²SCAN+rVV10 modes and Allen–Feldman diffusivities of our DFT code, with the cells pooled. A participation ratio is 1 where all atoms share a mode's energy equally.", "known_error": "They weren't checked against measurements. In four cells of various glasses, VASP's wavenumbers agreed within about 5 cm⁻¹ (root mean square). So small a cell describes the lowest band poorly, and overstates a localised mode's participation ratio.", "columns": ["per cent of the modes", "their mean diffusivity in mm²/s", "per cent of the conductivity at 300 K", "their mean participation ratio at Γ", "per cent of the infrared intensity at Γ, by the Born charges of every cell"], "by_wavenumber_per_cm": {"0 to 50": [1.4, 0.972, 4.9, 0.21, 0.1], "50 to 100": [6.9, 0.508, 12.7, 0.21, 0.7], "100 to 150": [9.3, 0.42, 13.9, 0.26, 1.5], "150 to 200": [8.7, 0.393, 11.8, 0.35, 3.6], "200 to 250": [8.6, 0.34, 9.8, 0.4, 7.5], "250 to 300": [8.6, 0.32, 8.7, 0.41, 12.1], "300 to 350": [7.7, 0.305, 7.0, 0.41, 13.9], "350 to 400": [7.5, 0.313, 6.7, 0.39, 15.2], "400 to 450": [7.8, 0.33, 6.8, 0.37, 13.4], "450 to 500": [7.3, 0.306, 5.4, 0.36, 9.4], "500 to 550": [6.5, 0.281, 4.1, 0.32, 8.0], "550 to 600": [5.4, 0.274, 3.0, 0.29, 5.2], "600 to 650": [3.6, 0.235, 1.6, 0.28, 3.1], "650 to 700": [3.4, 0.282, 1.6, 0.28, 1.7], "700 to 750": [3.4, 0.262, 1.3, 0.24, 1.7], "750 to 800": [2.4, 0.189, 0.6, 0.14, 1.7], "800 to 850": [1.3, 0.14, 0.2, 0.07, 0.9], "850 to 900": [0.2, 0.122, 0.0, 0.05, 0.2]}}, "dielectric_response": {"method": "Perturbation theory in r²SCAN+rVV10 by our DFT code, on a shifted 2×2×2 mesh, with the ions' part from the harmonic modes at Γ. One soft mode can dominate that part in a cell, so these are medians over every cell.", "known_error": "These weren't themselves checked against measurements. In 356 oxide cells both constants were a median 2% above those of a method in VASP, whose static constant erred by about 25% against measured oxides. That one was 1.6 to 1.8 times too high for five of nine films with much La or Zr, and only 0.4 to 0.6 of the four highest measured constants, those of Nb₂O₅, SrTa₂O₆, LaLuO₃ and a bismuth borate.", "electronic_dielectric_constant": 4.64, "static_dielectric_constant": 21.8, "mean_born_charges_e": {"Hf": 5.01, "Lu": 3.81, "O": -2.54, "Ti": 4.83, "Zr": 5.18}}, "notes_on_the_results": {"remarks": ["1 of the 6 melts showed Bragg peaks at first, and ended amorphous only when cooled again, faster."]}, "run_times": ["r²SCAN+rVV10 relaxation, perturbation theory with a field and Allen–Feldman sums in our DFT code, 6 runs (100 to 103 atoms): 619 to 744 s each on 16 vCPUs (AMD EPYC)."]}